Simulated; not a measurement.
{"formula": "HoVO4", "space_group": "I4_1/amd", "property": "relaxed structure and ground state", "method": {"name": "r²SCAN+D4", "program": "our DFT code", "in_general": "The crystal is relaxed with density functional theory in our DFT code, a plane-wave PAW code, using r²SCAN+D4, with spin. That is r²SCAN, a meta-GGA functional, with the D4 correction for dispersion forces. DFT starts from a learned potential's guess (PET-MAD or PET-OMat) where that lies near the starting structure, and from the starting structure too where the guess goes far. A few collinear magnetic orders are tried wherever a moment survives, and the relaxation keeps the starting symmetry unless such an order lowers it. All this is at 0 K, for perfectly ordered crystals, without zero-point energy, spin–orbit coupling or a Hubbard U. D4 adds an attraction between pairs of atoms, whose strength goes by their elements, their numbers of neighbours and their estimated charges, and a term for triples. For many elements the pairs' strength can change abruptly with the number of neighbours, which put steps of up to 40 meV per atom in the energies of their measured crystals as we scaled the cells. Such steps turned up with Be, Na, Mg, K, Ca, Cr, Mn, Fe, Co, Ni, Rb, Sr, Tc, Ru, Pd, In, Sn, Cs, Ba, Eu, Re, Os, Tl and Pb, though seldom with some of them. Smaller ones, of up to about 7 meV per atom, also turned up with some of the other elements, most often Mo and W.", "caveats": ["Holding 4f in the core leaves false steps in formation energy. Beyond La's own error against measurement, our sesquioxides in plain r²SCAN are bound too weakly by 0.4 eV for each Pr, 0.25 for Nd and 0.1 for Sm, and too strongly by up to 0.1 for Tb to Er and 0.2 for Tm.", "The steps are smaller in alloys. The energy above competing phases mostly cancels these steps. A frozen 4f shell overstates the lanthanides' contraction. In our r²SCAN tests against measured cells, insulators' volumes were typically 2% too large with Pr or Nd and 1 to 2% too small with Dy to Tm, against 0.5% too large with Y, La or Lu.", "Our PAW files hold the 4f electrons of Ho in the core, as those of a trivalent ion, so its 4f moments and levels are left out unless a method treats that shell by name."]}, "notes": ["Ho is calculated as trivalent, with its 4f electrons held in the core, so their moment and levels are left out. Its PAW file is pslibrary's, regenerated by Quantum ESPRESSO 7.5's atomic code with an added f projector that was set by agreement with VASP.", "Holding 4f in the core leaves false steps in formation energy. Beyond La's own error against measurement, our sesquioxides in plain r²SCAN are bound too weakly by 0.4 eV for each Pr, 0.25 for Nd and 0.1 for Sm, and too strongly by up to 0.1 for Tb to Er and 0.2 for Tm. Gd's and Lu's, with 4f in the valence, are 0.15 and 0.2 too weak on that scale. The steps are smaller in alloys. The energy above competing phases mostly cancels these steps. A frozen 4f shell overstates the lanthanides' contraction. In our r²SCAN tests against measured cells, insulators' volumes were typically 2% too large with Pr or Nd and 1 to 2% too small with Dy to Tm, against 0.5% too large with Y, La or Lu."], "structure": {"origin_choice": 2, "cell": {"a": 7.072, "c": 6.241}, "sites": [["Ho", "4a", 0, 0.75, 0.125], ["V", "4b", 0, 0.25, 0.375], ["O", "16h", 0, 0.0651, 0.2001]], "relaxed_in": "r²SCAN+D4", "starting_structure": "a measured one from the Crystallography Open Database", "before_relaxation": {"space_group": "I4_1/amd", "origin_choice": 2, "cell": {"a": 7.121, "c": 6.293}, "sites": [["Ho", "4a", 0, 0.75, 0.125], ["V", "4b", 0, 0.25, 0.375], ["O", "16h", 0, 0.064, 0.203]]}}, "values": {"volume_Å3_per_atom": 13.0, "density_g_per_cm3": 5.96, "formation_energy_eV_per_atom": -3.361, "band_gap_eV": 3.34, "least_direct_gap_eV": 3.34, "magnetic_order_without_4f_moments": "none"}, "measured": ["Measured at an unlisted temperature: a = 7.121 Å and c = 6.293 Å (Fuess and Kallel, Journal of Solid State Chemistry 5, 11, 1972; COD 1526061). The relaxed volume is 2.2% smaller. In the measured cell, the relaxed fractional coordinates put every atom within 0.02 Å of its measured place."], "notes_on_the_results": {"notes": ["Relaxed HoVO₄: space group I4_1/amd, 12 atoms in the primitive cell, 13.00 Å³ per atom, 5.96 g/cm³", "Neighbours: Ho has 8 O (4 at 2.28 and 4 at 2.41 Å) [distorted HoO₈ triangular dodecahedron]. V has 4 O at 1.70 Å [VO₄ tetrahedron, angles 100 to 114°]. O has 1 V at 1.70 Å and 2 Ho at 2.28 and 2.41 Å. The shortest Ho–V distance is 3.12 Å, Ho–Ho 3.86 Å and V–V 3.86 Å.", "Formation energy: −3.361 eV per atom, from hcp Ho (space group P6_3/mmc, with weak ferromagnetic 5d moments in r²SCAN+D4), bcc V (space group Im-3m) and O₂ molecules.", "Magnetism: no moments survive from a start with parallel spins. Ho's 4f moment is left out, since its 4f electrons are held in the core.", "Band gap (r²SCAN+D4): 3.34 eV, direct, at Γ."]}, "run_times": {"this_calculation": ["Our DFT code, r²SCAN+D4 single point, 2 runs (12 atoms): 7 s (256 k-points) and 8 s (4×4×4 k-mesh, spin-polarised) on 4 vCPUs (AMD EPYC).", "Our DFT code, r²SCAN+D4 relaxation (12 atoms, 4×4×4 k-mesh, 6 steps): 12 s on 4 vCPUs (AMD EPYC).", "Our DFT code, r²SCAN+D4 single point with band energies, 3 runs (12 atoms, 4×4×4 k-mesh): from 5 s (bands at 9 k-points) to 9 s (bands at 60 k-points) on 4 vCPUs (AMD EPYC), summing to 19 s.", "Together these used 3.1 vCPU-minutes."]}}